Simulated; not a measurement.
{"formula": "C10H12N2O11S2U", "space_group": "P-1", "property": "Bader charges", "method": {"name": "r²SCAN+rVV10, with Bader's analysis of the density", "program": "our DFT code", "known_error": "In our tests on over 100 crystals, our DFT code's and VASP's mean charges of an element differed by 0.01 e in the median, and by about 0.3 e at most, in perchlorates, where our DFT code's match a calculation with all the electrons."}, "notes": ["Sites are numbered by element in the order of the structure's list, and are given only where an element's atoms differ by 0.05 e or more.", "A Bader charge is not an oxidation state: in a salt it's usually smaller, and in an alloy it also counts how the atoms share the space.", "Our own script averages the atoms' charges, and gives any maximum of the density on a bond between two like atoms of a non-metal or metalloid to those atoms.", "The values leave out spin–orbit coupling.", "The remaining notes are on the crystal's structure and ground state.", "The gap in r²SCAN+rVV10 is typically 20 to 30% too narrow, by our tests.", "With spin–orbit coupling a gap in r²SCAN+rVV10 is usually too narrow, so it needn't be nearer the real one than the gap without."], "caution": "The crystal's structure or ground state is in some doubt; see the notes after the results.", "values": {"mean_charges_e": {"N": -1.37, "H": 0.3, "U": 3.12, "C": 0.21, "O": -1.3, "S": 4.07}, "charges_of_unlike_sites_e": {"H1": 0.64, "H2": 0.17, "H3": 0.57, "H4": 0.16, "H5": 0.64, "H6": 0.13, "H7": 0.53, "H8": 0.16, "H9": 0.19, "H10": 0.15, "H11": 0.14, "H12": 0.16, "C1": 0.03, "C2": 0.51, "C3": 0.01, "C4": 0.0, "C5": 0.03, "C6": 0.48, "C7": 0.49, "C8": 0.02, "C9": 0.06, "C10": 0.51, "O1": -1.39, "O2": -1.26, "O3": -1.41, "O4": -1.38, "O5": -1.39, "O6": -0.92, "O7": -0.94, "O8": -1.4, "O9": -1.42, "O10": -1.41, "O11": -1.38, "S1": 4.1, "S2": 4.04}, "mean_basin_volumes_Å3": {"N": 13.5, "H": 4.3, "U": 14.5, "C": 10.4, "O": 16.9, "S": 3.6}}, "structure": {"cell": {"a": 6.93, "b": 7.541, "c": 15.882, "alpha": 78.73, "beta": 80.27, "gamma": 80.47}, "sites": [["N", "2i", 0.0329, 0.2194, 0.4827], ["N", "2i", 0.2155, 0.5615, 0.1058], ["H", "2i", 0.0071, 0.1292, 0.3011], ["H", "2i", 0.049, 0.5385, 0.8813], ["H", "2i", 0.0694, 0.1762, 0.4206], ["H", "2i", 0.1518, 0.4725, 0.7305], ["H", "2i", 0.2321, 0.1462, 0.2991], ["H", "2i", 0.248, 0.2344, 0.6529], ["H", "2i", 0.2489, 0.5333, 0.0441], ["H", "2i", 0.2605, 0.7117, 0.5353], ["H", "2i", 0.3234, 0.1521, 0.5037], ["H", "2i", 0.3607, 0.617, 0.3888], ["H", "2i", 0.3988, 0.7452, 0.2432], ["H", "2i", 0.4785, 0.6658, 0.0948], ["U", "2i", 0.3293, 0.8863, 0.8646], ["C", "2i", 0.0115, 0.439, 0.7664], ["C", "2i", 0.0421, 0.5215, 0.1511], ["C", "2i", 0.0635, 0.6853, 0.3566], ["C", "2i", 0.117, 0.6412, 0.2686], ["C", "2i", 0.1322, 0.2528, 0.6128], ["C", "2i", 0.1563, 0.719, 0.4905], ["C", "2i", 0.1765, 0.2046, 0.5316], ["C", "2i", 0.209, 0.6699, 0.4099], ["C", "2i", 0.2961, 0.6808, 0.2192], ["C", "2i", 0.3425, 0.6398, 0.1368], ["O", "2i", 0.0157, 0.0632, 0.1076], ["O", "2i", 0.1167, 0.0985, 0.3354], ["O", "2i", 0.1696, 0.2968, 0.0007], ["O", "2i", 0.2149, 0.816, 0.7406], ["O", "2i", 0.2811, 0.9734, 1.0001], ["O", "2i", 0.329, 0.1149, 0.8083], ["O", "2i", 0.3297, 0.6568, 0.9221], ["O", "2i", 0.3431, 0.1112, 0.1151], ["O", "2i", 0.4133, 0.5788, 0.6666], ["O", "2i", 0.4448, 0.8959, 0.6081], ["O", "2i", 0.4464, 0.2393, 0.2523], ["S", "2i", 0.2011, 0.1181, 0.0537], ["S", "2i", 0.4097, 0.7604, 0.6856]], "relaxed_in": "r²SCAN+rVV10", "starting_structure": "a measured one from the Crystallography Open Database"}, "ground_state": {"method": "r²SCAN+rVV10", "program": "our DFT code", "energy_above_hull_meV_per_atom": 155, "magnetic_order": "none"}, "notes_on_the_results": {"notes": ["The remaining notes are on the crystal's structure and ground state.", "The ground state's band edges weren't searched for again with spin–orbit coupling, so its gap with that may be too wide."]}, "run_times": {"this_property": ["Our DFT code, r²SCAN+rVV10 single point with Bader charges (76 atoms, 50 k-points): 75 s on 16 vCPUs (AMD EPYC)."]}}